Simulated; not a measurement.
{"formula": "RbCaMnBr5", "space_group": "C2/c", "property": "magnetic ground state among collinear orders", "method": {"name": "r²SCAN+U+rVV10 (U = 1.7 eV on Mn)", "program": "dft", "known_error": "On oxides and halides with a U in our tests, it told rightly whether a magnet has a net moment or is an antiferromagnet in 158 of 184, missed measured ordered moments by 0.3 μB on average, and gave an order to 10 of 11 that really have none. Its competing phases and elements may have used any of our builds. Put on one zero, their energies agreed within 0.13 meV per atom in nine of ten, but about one magnetic run in fifty ended in another state."}, "notes": ["The moments are spins alone, and a site's is that within a sphere whose radius is about 0.4 of its atom's shortest bond.", "In our tests on five chlorides and bromides, the gap in r²SCAN with a U was up to 1.5 eV too narrow."], "caution": "Some of these results are doubtful; see the notes after them.", "structure": {"cell": {"a": 9.366, "b": 12.659, "c": 10.177, "beta": 112.15}, "sites": [["Rb", "4e", 0, 0.3501, 0.25], ["Ca", "4a", 0, 0, 0], ["Mn", "4e", 0, 0.6838, 0.25], ["Br", "4e", 0, 0.0868, 0.25], ["Br", "8f", 0.1216, 0.2075, 0.6142], ["Br", "8f", 0.1821, 0.4303, 0.9465]], "relaxed_in": "r²SCAN+U+rVV10 (U = 1.7 eV on Mn)", "starting_structure": "a calculated one from the Alexandria database"}, "values": {"magnetic_order": "antiferromagnetic", "kind_of_order_is_decided_in_this_method": false, "net_moment_μB_per_formula_unit": 0.0, "site_moments_μB": {"Mn": [4.43, -4.43]}, "list_of_orders": [{"order": "the ground state's order (spins opposed in all of the Mn–Mn pairs at 5.72 Å and none at 6.90 Å)", "energy_meV_per_magnetic_atom": -0.4}, {"order": "spins opposed in half of the Mn–Mn pairs at 5.72 Å and half at 6.90 Å", "energy_meV_per_magnetic_atom": -0.3}, {"order": "spins opposed in none of the Mn–Mn pairs at 5.72 Å and all at 6.90 Å", "energy_meV_per_magnetic_atom": -0.3}, {"order": "spins opposed in half of the Mn–Mn pairs at 5.72 Å and none at 6.90 Å", "energy_meV_per_magnetic_atom": -0.2}, {"order": "parallel spins", "energy_meV_per_magnetic_atom": 0}]}, "ground_state": {"method": "r²SCAN+U+rVV10", "program": "dft", "energy_above_hull_meV_per_atom": 54}, "notes_on_the_results": {"notes": ["By their coarse meshes of k-points, the list's energies can be several meV off.", "The lowest orders that were compared lie within 1 meV per magnetic atom of each other, so in this method the crystal would order only below about 10 K, if at all, unless other pairs of spins couple more strongly.", "The magnetic order is undecided, since the lowest states are too close to rank with confidence. One of them has a net moment of 5.0 μB per formula unit, and the values are for another. Spins are opposed in all of the Mn–Mn pairs at 5.72 Å and in none at 6.90 Å. The spins form alternating (100) layers, 4.3 Å apart.", "This is the lowest state found from nine collinear starts. The list's distances and energies, per Mn, are from rougher runs with fewer k-points, on the structure relaxed from parallel spins. With the full k-points, and relaxed only where that promised a gain, this state lies 0.3 meV per Mn below parallel spins. Relaxing this order promised next to no gain, so its structure is the one to which the parallel start relaxed. The gap depends on the order: in r²SCAN+U+rVV10 and on the same k-points, another state, with a net moment of 5.0 μB per formula unit, has a gap that is 0.26 eV narrower. The list leaves out further states, from −0.2 up."]}}